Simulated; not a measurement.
{"fragment": "Mo(C6H6)", "formula": "MoC6H6", "covered_by": "O*, 18 in the cell, or 16.2 a nm²", "abbreviations": {"C6H6": "benzene, C6H6"}, "face": "Mo(321)", "about": "Part of a network of reactions for the thermal atomic layer deposition of Mo on itself. The slab was cut from the crystal at rev-vdW-DF2's lattice (a = 3.149 Å), and is 8.2 Å thick, with its lowest 45% of atoms held. It has narrow (110) terraces, between close-packed steps. In rev-vdW-DF2's tests of this slab with Cl, CO and an adatom, a finer k-mesh than the energies' moved an energy of adsorption by up to 0.02 eV (0.9%), a wider cell (where the site was the same) by 0.010 eV (0.5%), and more held layers by 0.007 eV (0.4%), where the percentages are of those energies' mean size.", "method": "Plane-wave PAW DFT in our DFT code. rev-vdW-DF2 made the structures and vibrations, from starts that learned potentials proposed, and r²SCAN+rVV10, optB88-vdW and RPBE are single points on those structures. optB88-vdW is close kin to rev-vdW-DF2, so their agreement shows little. RPBE has no dispersion, so it binds large fragments too weakly, to the slab and to each other. A star marks what is adsorbed. Energies are electronic, with no zero-point energy unless they say so. PET-MAD ran with D3 dispersion. The slab is Mo66, with its lowest 30 atoms held, in a cell of 1.11 nm² by 27.5 Å, with a dipole correction. Its k-mesh is 2×2 shifted for structures and 3×3 for energies, which are extrapolated from a Gaussian smearing of 0.2 eV. Each energy had a search for lower electronic states. rev-vdW-DF2's also tested for a magnet, and the other methods have spin only where it found one. In a bond or a structure the slab's atoms are marked (s) and the layer's (l), and z is from the slab's highest atom under the layer alone. Atoms count as bonded within 1.22 times the sum of their covalent radii plus 0.1 Å, and hollows of different stacking aren't told apart. Wavenumbers are with the slab held still, so by the reduced mass the stretch of a bond to one of its atoms is too low, by up to about half where that atom is much the lighter. The layer is held still too, so the stretch of a heavy atom's bond to one of its light atoms can be several times too low. The layer's copies are spectators, and whatever the equation names is added to them. Every structure has that same count, which stay whole on the slab but are arranged anew, and its energy is taken against the layer alone, as its own search arranged it, which needn't be the lowest way. What is added can squeeze the spectators into the rest of a small cell, which can cost more than on a wide face at this coverage. Only a metal atom that is added, bare or in a complex, may bond to spectators, and not if one of its ligands is their like. Any other bond to one counts as another species, and so as another step. Whether such a layer would form, or last at a process's temperature, isn't tested here.", "the_layer_alone_in_rev-vdW-DF2": {"copies_by_their_bonds": {"O to 2 Mo": 6, "O to 3 Mo": 6, "O to 4 Mo": 6}}, "known_errors": ["Against 9 binding energies of H, O and small molecules on Ru, Rh and Ir, derived from measurements, the mean absolute error was 0.33 eV (29% of the mean size) in rev-vdW-DF2, 0.49 (43%) in r²SCAN+rVV10, 0.33 (29%) in optB88-vdW and 0.29 (25%) in RPBE. In rev-vdW-DF2, all of them were too strong. RPBE's error is mostly that of NH₃ and two alkanes, which it binds too weakly or not at all. In rev-vdW-DF2, 7 differences between them of over 0.2 eV (0.61 on average) were 25% off, and 100% had the right sign. So rev-vdW-DF2 missed our pass mark (0.2 eV and 25%, with differences under 50% off and 85% right in sign). Trends between faces are barely tested. No measured case had a halogen, a precursor or a large ligand, or was on Mo or a compound.", "In all 26 whole reactions that were checked against tabulated enthalpies (of metal halides, carbonyls and RuO₄), all four methods put the way from the gaseous precursor to the film too far uphill, by a mean 1.6 to 1.9 eV a molecule (47% to 57% of the mean size). Their spread doesn't show this error, and how it's shared among the steps is unknown.", "That check is of clean faces. Among spectators only two values were checked, water's binding among O on Ru and CO's barrier to burning among O on Rh (with 0.44 of a layer, against the measured 0.5), and the mean absolute error was 0.18 eV (20% of the mean size) in rev-vdW-DF2, 0.33 (37%) in r²SCAN+rVV10, 0.18 (21%) in optB88-vdW and 0.27 (30%) in RPBE. These are too few for a pass.", "A lower arrangement may exist. A fragment that is no step's reactant has seldom had such a start.", "Of 161 random states and tops on covered faces, a search twice as long from another seed found one lower by over 0.1 eV for 29 (18%), by 1.12 eV at most, and only a higher one for 25. It found one for 1 of the 2 that had none.", "In 14 random cases with no spin in the narrower cells, VASP's r²SCAN+rVV10 gave the saddles' heights over their two ends within 0.008 eV of this program's on average (1.0% of their mean size), and 0.04 eV at worst."], "search": "The learned potential PET-MAD relaxed 68 starts, and then 32 changes to the lowest. One more had DFT's state on the clean face, held while the spectators settled. Some were set aside, as two spectators came within bonding distance (32 starts); a spectator rose out of contact with the slab (2 starts); one of the slab's atoms left its site (1 start). Another learned potential relaxed the lowest again. DFT relaxed 4 of the proposed structures.", "reaction": "Mo(solid) + 6 CH4(g) → Mo(C6H6)* + 9 H2(g)", "its_energy_eV": {"covered": {"rev-vdW-DF2": 5.02, "r²SCAN+rVV10": 5.54, "optB88-vdW": 4.73, "RPBE": 6.66, "range": "1.93 eV, 35% of their mean size (0.81 eV without RPBE)", "signs": "agree"}, "clean": {"rev-vdW-DF2": 4.28, "r²SCAN+rVV10": 4.87, "optB88-vdW": 4.41, "RPBE": 6.51}}, "rise_from_the_clean_face_eV": {"rev-vdW-DF2": 0.74, "r²SCAN+rVV10": 0.67, "optB88-vdW": 0.32, "RPBE": 0.15, "range": "0.59 eV, 126% of their mean size (0.42 eV without RPBE)", "signs": "agree"}, "in_rev-vdW-DF2": {"bonded": "Mo to 1 Mo; Mo to a spectator's O (×3)", "bonded_on_the_clean_face": "Mo to 6 Mo; C to 1 Mo (×2); C to 2 Mo (×4)", "bonds_to_the_slab_Å": {"Mo1–Mo(s)": [2.73]}, "own_bonds_Å": {"Mo1–C2": 2.27, "Mo1–C4": 2.33, "C2–C4": 1.45, "Mo1–C6": 2.35, "C4–C6": 1.4, "Mo1–C8": 2.2, "C6–C8": 1.44, "Mo1–C10": 2.27, "C8–C10": 1.44, "Mo1–C12": 2.33, "C2–C12": 1.42, "C10–C12": 1.42}, "bader_charge_e": 1.62, "bader_charges_e": {"Mo1": 1.77, "C2": -0.14, "C4": -0.1, "C6": -0.09, "C8": -0.17, "C10": -0.14, "C12": -0.09}, "work_function_eV": {"the_layer_alone": 7.2, "with_it": 4.71}, "moment_of_the_cell_μB": 0.82, "wavenumbers_cm-1": "50 51 59 137 168 173 288 296 359 394 406 566 593 598 760 819 828 863 911 946 951 963 993 1005 1104 1125 1136 1306 1335 1396 1418 1422 1478 3082 3101 3105 3112 3115 3123", "to_the_nearest_spectators_Å": ["Mo1–O(l) 1.98", "Mo1–O(l) 2.02", "Mo1–O(l) 2.07"], "structure_Å": "Mo1 0.00 0.00 2.37; C2 -0.80 -1.96 3.17; H3 -0.83 -2.90 2.61; C4 -1.93 -1.06 3.12; H5 -2.79 -1.33 2.51; C6 -1.88 0.18 3.76; H7 -2.70 0.89 3.64; C8 -0.65 0.60 4.38; H9 -0.55 1.61 4.78; C10 0.42 -0.36 4.56; H11 1.33 -0.06 5.07; C12 0.32 -1.65 3.98; H13 1.17 -2.33 4.03; Mo(s) 0.75 0.79 -0.14; O(l) 1.76 -0.05 1.47; O(l) -0.13 1.78 1.43; O(l) -0.74 -0.59 0.52"}, "notes": ["Mo(C6H6)* is bound differently on the clean face (Mo to 6 Mo; C to 1 Mo (×2); C to 2 Mo (×4)), so the two faces' values are of unlike states."], "doubts": ["Some of these results are doubtful; see the notes after them."], "notes_on_the_results": {"doubts": ["In rev-vdW-DF2 1 of 4 starts of Mo(C6H6)* didn't stay as they were. The lowest of those became Mo* + C6H6*, 6.32 eV above the given state, which may be short-lived.", "Mo(C6H6)* on the clean face has a ring that lies on the slab, and holds its Mo by only one carbon, so it's well on the way to splitting."]}, "run_times": ["a search for a fragment's layers with the learned potential PET-MAD (92 atoms): 1,956 s on 16 vCPUs (AMD EPYC).", "anneals by molecular dynamics, and relaxations with a learned potential, and not DFT (84 atoms): 116 s on one shared H100.", "relaxations with a learned potential, and not DFT, 2 runs (84 to 97 atoms): 1 to 7 s each on one shared H100.", "rev-vdW-DF2 relaxation of a slab in our DFT code, 6 runs (84 to 97 atoms): 88 to 1,254 s each on 16 vCPUs (AMD EPYC, Intel Xeon).", "rev-vdW-DF2 single point on a slab in our DFT code, with a search for lower electronic states, 4 runs (84 to 97 atoms): 134 to 661 s each on 16 vCPUs (AMD EPYC, Intel Xeon).", "a search for a fragment's poses with the learned potential PET-MAD (79 atoms): 620 s on 16 vCPUs (AMD EPYC).", "a search for a fragment's poses among spectators with the learned potential PET-MAD (97 atoms): 378 s on 16 vCPUs (AMD EPYC).", "a search for spectators' places around a held fragment with the learned potential PET-MAD (97 atoms): 325 s on 16 vCPUs (Intel Xeon).", "r²SCAN+rVV10 single point on a slab in our DFT code, with a search for lower electronic states, 2 runs (84 to 97 atoms): 137 to 1,836 s each on 16 vCPUs (AMD EPYC, Intel Xeon).", "optB88-vdW single point on a slab in our DFT code, with a search for lower electronic states, 2 runs (84 to 97 atoms): 56 to 320 s each on 16 vCPUs (AMD EPYC).", "RPBE single point on a slab in our DFT code, with a search for lower electronic states, 2 runs (84 to 97 atoms): 74 to 508 s each on 16 vCPUs (AMD EPYC, Intel Xeon).", "rev-vdW-DF2 force constants of an adsorbate by finite differences in our DFT code, 3 runs (97 atoms): 472 to 1,166 s each on 16 vCPUs (AMD EPYC, Intel Xeon)."]}